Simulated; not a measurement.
{"material": "amorphous Pr₁O₀.₉₁N₀.₃₉ on Si", "family": "amorphous insulators on silicon, germanium and other cubic channels", "design": {"channel": "Si", "host": "Pr", "guest": null, "share": 0.4, "nitrogen": 0.3}, "what": "one periodic stack of amorphous Pr₁O₀.₉₁N₀.₃₉ and Si(001), with two interfaces", "formula": "Pr46N22O52Si88", "method": "A stack is periodic, with two abrupt interfaces on Si(001), and has no native oxide, interlayer, hydrogen or fixed charge. The insulator has just enough extra anions to take the electrons of the faces' cut bonds. The insulator was melted and quenched between the faces by the learned potential PET-MAD, with every mass set to 25 u, under restraints that keep the channel whole, its back bonds free of anions, the anions apart and the film unpolarised. Then r²SCAN relaxed it for up to about eight steps at one k-point, with the channel's inner planes held, and lined up the two sides by the potentials at their atoms. The insulator's edges are medians over 6 cells of the glass alone, which PET-MAD quenched and r²SCAN relaxed. They are from PBE0 with 1/ε∞ of exact exchange, in one snapshot of PET-MAD's zero-point and 300 K vibrations. The channel's edges are HSE06's at r²SCAN's lattice, with the valence edge raised as spin–orbit coupling raises r²SCAN's. The code is our DFT code, but for the channel's lattice and spin–orbit shift and the glass's ε∞, which are VASP's.", "check_against_measurements": {"summary": "This method failed its check, against internal photoemission from one group on 12 channels and photoemission from seven groups on silicon. Between channels, a change in the insulator's conduction edge over the channel's valence edge was 0.68 eV off (root mean square), where 0.5 was allowed and predicting no change gives 0.70. A change of insulator was 0.69 eV off for electrons, against 0.64, and 0.87 for holes, against 0.92. Without silica, both were about twice as far off as predicting no change. Against internal photoemission, the conduction edges of insulators other than silica lay 0.5 eV too low on silicon, on average, and 0.5 eV too high on germanium. Barriers for holes were 0.7 eV too high on average, and Al₂O₃'s and HfO₂'s on silicon 0.9 to 2.3 eV too high. Nine of the alloy channels weren't compared, SiGe among them. The channel's gap, which the barrier for electrons subtracts, is unchecked, as are the density, the permittivity and the bonds.", "properties": {}}, "known_limit": "Where our DFT code holds a lanthanide's 4f shell in the core, it uses pslibrary's PAW files with an added f projector. That projector was set by agreement with VASP, so a repeat in VASP isn't wholly independent.", "caveats": ["The potential feels no long-range field, and it sets where the ions near the interface end up, and so the interface's dipole. Melting eight pairs again in r²SCAN moved their mean barriers by up to 0.7 eV, and the standard errors leave that out.", "A stack has a gap if r²SCAN gives it over 0.3 eV at its one k-point. The others are averaged in, and the mean is unsound if they are the majority.", "The learned potential treated Pr as La. DFT has Pr with its 4f shell in the core, so the edges leave out any 4f levels.", "By our own rule, a cell is partly crystallised if its cations' strongest Bragg peak is over half a perfect crystal's. Glassy ones have 0.15 to 0.4 of it, and some lie between.", "The hybrid's gaps of these glasses can miss those of real films by about 2 eV either way. Silica's is 9.9 eV against a measured 8.9 (Afanas'ev and Stesmans, 2000)."], "this_stack": {"electron_barrier_ev": 0.983, "hole_barrier_ev": 0.799, "r2scan_gap_at_one_k_point_ev": 0.757}, "mean_of_all_stacks": {"electron_barrier_ev": 0.699, "hole_barrier_ev": 1.082, "percent_with_a_gap": 60.0}, "partly_crystallised": false, "strongest_bragg_peak_of_the_cations": 0.248, "mean_atom_of_the_channel_faces": {"bonds_to_insulator_anions": 1.938, "bonds_to_insulator_cations": 0.0, "bonds_along_the_face": 0.0, "share_with_under_four_bonds": 0.062}, "largest_force_left_ev_angstrom": 0.174, "quench_ps": 13.8, "structure_from_learned_potential": {"lattice_angstrom": [[10.88, 0.0, 0.0], [0.0, 10.88, 0.0], [0.0, 0.0, 34.618]], "sites_fractional": [["Si", 0.0005, 0.9983, 0.3934], ["Si", 0.2969, 0.2919, 0.4024], ["Si", 0.0154, 0.5212, 0.3927], ["Si", 0.2365, 0.7228, 0.3923], ["Si", 0.5135, 0.0214, 0.3967], ["Si", 0.7304, 0.2354, 0.3923], ["Si", 0.5051, 0.4975, 0.3897], ["Si", 0.7043, 0.7018, 0.3988], ["Si", 0.1344, 0.3739, 0.3595], ["Si", 0.3759, 0.135, 0.357], ["Si", 0.1291, 0.8748, 0.3552], ["Si", 0.3751, 0.6195, 0.3517], ["Si", 0.6279, 0.3736, 0.351], ["Si", 0.8769, 0.1256, 0.3554], ["Si", 0.6193, 0.8666, 0.3591], ["Si", 0.8675, 0.6264, 0.3554], ["Si", 0.0055, 0.2524, 0.3169], ["Si", 0.2527, 0.0055, 0.3162], ["Si", 0.9968, 0.7514, 0.3155], ["Si", 0.2468, 0.4956, 0.3145], ["Si", 0.4991, 0.2486, 0.3138], ["Si", 0.7474, 0.9941, 0.317], ["Si", 0.4989, 0.7522, 0.315], ["Si", 0.7528, 0.5009, 0.3137], ["Si", 0.125, 0.125, 0.275], ["Si", 0.375, 0.375, 0.275], ["Si", 0.125, 0.625, 0.275], ["Si", 0.375, 0.875, 0.275], ["Si", 0.625, 0.125, 0.275], ["Si", 0.875, 0.375, 0.275], ["Si", 0.625, 0.625, 0.275], ["Si", 0.875, 0.875, 0.275], ["Si", 0.0, 0.0, 0.2357], ["Si", 0.25, 0.25, 0.2357], ["Si", 0.0, 0.5, 0.2357], ["Si", 0.25, 0.75, 0.2357], ["Si", 0.5, 0.0, 0.2357], ["Si", 0.75, 0.25, 0.2357], ["Si", 0.5, 0.5, 0.2357], ["Si", 0.75, 0.75, 0.2357], ["Si", 0.125, 0.375, 0.1964], ["Si", 0.375, 0.125, 0.1964], ["Si", 0.125, 0.875, 0.1964], ["Si", 0.375, 0.625, 0.1964], ["Si", 0.625, 0.375, 0.1964], ["Si", 0.875, 0.125, 0.1964], ["Si", 0.625, 0.875, 0.1964], ["Si", 0.875, 0.625, 0.1964], ["Si", 0.0, 0.25, 0.1571], ["Si", 0.25, 0.0, 0.1571], ["Si", 0.0, 0.75, 0.1571], ["Si", 0.25, 0.5, 0.1571], ["Si", 0.5, 0.25, 0.1571], ["Si", 0.75, 0.0, 0.1571], ["Si", 0.5, 0.75, 0.1571], ["Si", 0.75, 0.5, 0.1571], ["Si", 0.125, 0.125, 0.1179], ["Si", 0.375, 0.375, 0.1179], ["Si", 0.125, 0.625, 0.1179], ["Si", 0.375, 0.875, 0.1179], ["Si", 0.625, 0.125, 0.1179], ["Si", 0.875, 0.375, 0.1179], ["Si", 0.625, 0.625, 0.1179], ["Si", 0.875, 0.875, 0.1179], ["Si", 0.0022, 0.9998, 0.0783], ["Si", 0.248, 0.2516, 0.0778], ["Si", 0.0009, 0.5022, 0.0763], ["Si", 0.2505, 0.7478, 0.0784], ["Si", 0.5013, 0.0011, 0.0783], ["Si", 0.7487, 0.2502, 0.0791], ["Si", 0.5032, 0.5, 0.0789], ["Si", 0.7505, 0.7507, 0.0763], ["Si", 0.1304, 0.3792, 0.0361], ["Si", 0.3801, 0.1308, 0.0396], ["Si", 0.1285, 0.874, 0.0387], ["Si", 0.3793, 0.6242, 0.0395], ["Si", 0.6285, 0.3773, 0.0394], ["Si", 0.877, 0.129, 0.0404], ["Si", 0.6299, 0.8861, 0.037], ["Si", 0.8781, 0.6281, 0.0352], ["Si", 0.9796, 0.2717, 0.0012], ["Si", 0.2719, 0.9887, 0.0026], ["Si", 0.9852, 0.7762, 0.9955], ["Si", 0.2851, 0.4759, 0.9983], ["Si", 0.4913, 0.2671, 0.9996], ["Si", 0.7793, 0.995, 0.996], ["Si", 0.4856, 0.7724, 0.0019], ["Si", 0.762, 0.4866, 0.9969], ["Pr", 0.6664, 0.6232, 0.639], ["Pr", 0.6133, 0.1656, 0.8396], ["O", 0.7251, 0.8005, 0.7643], ["N", 0.7583, 0.4224, 0.6144], ["N", 0.4089, 0.4002, 0.4177], ["O", 0.6399, 0.8404, 0.8843], ["Pr", 0.7724, 0.3141, 0.7485], ["O", 0.3807, 0.8833, 0.9887], ["N", 0.4485, 0.0785, 0.8869], ["O", 0.8691, 0.873, 0.9964], ["O", 0.9033, 0.6319, 0.504], ["N", 0.145, 0.1361, 0.8792], ["Pr", 0.2354, 0.7539, 0.9445], ["Pr", 0.2488, 0.9685, 0.4597], ["Pr", 0.3136, 0.2139, 0.9183], ["N", 0.2441, 0.9031, 0.8065], ["O", 0.2209, 0.0254, 0.9596], ["O", 0.52, 0.73, 0.9574], ["Pr", 0.2112, 0.2737, 0.5147], ["Pr", 0.5547, 0.9733, 0.933], ["O", 0.9532, 0.9382, 0.8626], ["Pr", 0.2489, 0.1551, 0.6472], ["N", 0.6017, 0.5936, 0.416], ["Pr", 0.4496, 0.8836, 0.6629], ["O", 0.0081, 0.8938, 0.708], ["O", 0.265, 0.8056, 0.6874], ["Pr", 0.6022, 0.6034, 0.7499], ["Pr", 0.6659, 0.2649, 0.6513], ["Pr", 0.2804, 0.4473, 0.5998], ["N", 0.4686, 0.0041, 0.4434], ["Pr", 0.9523, 0.153, 0.8331], ["O", 0.2606, 0.5515, 0.9576], ["Pr", 0.4175, 0.7467, 0.5749], ["O", 0.3547, 0.9571, 0.6043], ["O", 0.5215, 0.2473, 0.6025], ["O", 0.5432, 0.701, 0.6919], ["O", 0.2854, 0.7463, 0.8821], ["O", 0.4647, 0.7538, 0.5094], ["O", 0.6272, 0.1268, 0.4017], ["Pr", 0.9791, 0.4724, 0.6558], ["O", 0.2585, 0.1897, 0.7705], ["N", 0.7729, 0.0648, 0.8032], ["N", 0.2299, 0.3908, 0.6631], ["N", 0.4033, 0.0531, 0.7001], ["Pr", 0.1184, 0.988, 0.5608], ["O", 0.7281, 0.1291, 0.7086], ["N", 0.0157, 0.1552, 0.5299], ["O", 0.1212, 0.816, 0.5053], ["N", 0.7946, 0.5301, 0.7665], ["O", 0.5023, 0.6393, 0.8118], ["Pr", 0.1075, 0.7971, 0.8427], ["Pr", 0.9238, 0.7018, 0.7345], ["O", 0.0504, 0.4526, 0.5883], ["Pr", 0.7675, 0.258, 0.9372], ["O", 0.2502, 0.4995, 0.5212], ["N", 0.5463, 0.3067, 0.7929], ["Pr", 0.4385, 0.2724, 0.7336], ["Pr", 0.8958, 0.5121, 0.8225], ["Pr", 0.7887, 0.7142, 0.9266], ["O", 0.8047, 0.2486, 0.8733], ["O", 0.9955, 0.6848, 0.8001], ["Pr", 0.608, 0.8694, 0.4768], ["Pr", 0.0248, 0.0259, 0.9238], ["O", 0.9529, 0.4933, 0.4338], ["Pr", 0.7817, 0.8515, 0.8302], ["O", 0.7676, 0.7586, 0.4388], ["Pr", 0.2193, 0.9735, 0.7342], ["N", 0.3294, 0.4538, 0.7521], ["Pr", 0.4465, 0.1001, 0.5623], ["Pr", 0.4049, 0.4522, 0.8172], ["O", 0.9668, 0.8235, 0.581], ["Pr", 0.062, 0.6447, 0.5501], ["Pr", 0.0811, 0.8112, 0.6458], ["O", 0.9205, 0.3133, 0.6968], ["O", 0.1181, 0.632, 0.4054], ["Pr", 0.3902, 0.5797, 0.4763], ["N", 0.4898, 0.5607, 0.5971], ["O", 0.8448, 0.6651, 0.869], ["O", 0.2818, 0.053, 0.5174], ["O", 0.1236, 0.1462, 0.7046], ["N", 0.9997, 0.9857, 0.4408], ["N", 0.7057, 0.5116, 0.9517], ["N", 0.763, 0.0372, 0.9491], ["Pr", 0.9351, 0.0857, 0.6792], ["O", 0.2589, 0.2263, 0.5795], ["O", 0.6149, 0.8231, 0.6079], ["Pr", 0.8609, 0.1307, 0.4857], ["O", 0.5112, 0.9939, 0.8056], ["O", 0.268, 0.2204, 0.4439], ["O", 0.2169, 0.6813, 0.599], ["O", 0.0802, 0.5609, 0.7121], ["O", 0.2904, 0.7626, 0.4343], ["O", 0.7509, 0.2828, 0.4371], ["Pr", 0.78, 0.9402, 0.5817], ["Pr", 0.4863, 0.5105, 0.9339], ["N", 0.0208, 0.7646, 0.9476], ["N", 0.389, 0.371, 0.9807], ["Pr", 0.6403, 0.9904, 0.7508], ["O", 0.8711, 0.3763, 0.991], ["O", 0.8816, 0.6637, 0.6645], ["N", 0.7083, 0.0048, 0.519], ["O", 0.4203, 0.3853, 0.8861], ["O", 0.5656, 0.4732, 0.4932], ["O", 0.9937, 0.2125, 0.9581], ["Pr", 0.5168, 0.245, 0.4603], ["Pr", 0.4451, 0.822, 0.8396], ["O", 0.4424, 0.2635, 0.519], ["Pr", 0.593, 0.4064, 0.5597], ["Pr", 0.2905, 0.5769, 0.6988], ["Pr", 0.3013, 0.0959, 0.8273], ["O", 0.8072, 0.1272, 0.6169], ["O", 0.5523, 0.2035, 0.9607], ["Pr", 0.7716, 0.4894, 0.4715], ["Pr", 0.9063, 0.2925, 0.5754], ["Pr", 0.9864, 0.7514, 0.4573], ["N", 0.0822, 0.021, 0.63], ["Pr", 0.1222, 0.3343, 0.7386], ["O", 0.7857, 0.3284, 0.5209], ["O", 0.9678, 0.3238, 0.7913], ["O", 0.612, 0.3973, 0.7073]]}, "structure_after_r2scan": {"lattice_angstrom": [[10.88, 0.0, 0.0], [0.0, 10.88, 0.0], [0.0, 0.0, 34.618]], "sites_fractional": [["Si", 0.9996, 0.9915, 0.394], ["Si", 0.2934, 0.2944, 0.402], ["Si", 0.008, 0.5226, 0.3909], ["Si", 0.2354, 0.7181, 0.3917], ["Si", 0.5095, 0.0174, 0.397], ["Si", 0.7289, 0.2285, 0.393], ["Si", 0.5048, 0.4983, 0.3895], ["Si", 0.7039, 0.7018, 0.3979], ["Si", 0.1303, 0.3736, 0.3598], ["Si", 0.3755, 0.1366, 0.3574], ["Si", 0.1321, 0.8742, 0.3547], ["Si", 0.375, 0.6184, 0.351], ["Si", 0.6282, 0.3706, 0.3519], ["Si", 0.876, 0.1218, 0.3558], ["Si", 0.6162, 0.8655, 0.3589], ["Si", 0.8641, 0.6279, 0.3538], ["Si", 0.0039, 0.2505, 0.317], ["Si", 0.2539, 0.0067, 0.3159], ["Si", 0.9971, 0.7515, 0.315], ["Si", 0.2455, 0.4943, 0.3144], ["Si", 0.4995, 0.248, 0.3138], ["Si", 0.7459, 0.9921, 0.3169], ["Si", 0.4976, 0.7514, 0.3144], ["Si", 0.7506, 0.4986, 0.3135], ["Si", 0.125, 0.125, 0.275], ["Si", 0.375, 0.375, 0.275], ["Si", 0.125, 0.625, 0.275], ["Si", 0.375, 0.875, 0.275], ["Si", 0.625, 0.125, 0.275], ["Si", 0.875, 0.375, 0.275], ["Si", 0.625, 0.625, 0.275], ["Si", 0.875, 0.875, 0.275], ["Si", 0.0, 0.0, 0.2357], ["Si", 0.25, 0.25, 0.2357], ["Si", 0.0, 0.5, 0.2357], ["Si", 0.25, 0.75, 0.2357], ["Si", 0.5, 0.0, 0.2357], ["Si", 0.75, 0.25, 0.2357], ["Si", 0.5, 0.5, 0.2357], ["Si", 0.75, 0.75, 0.2357], ["Si", 0.125, 0.375, 0.1964], ["Si", 0.375, 0.125, 0.1964], ["Si", 0.125, 0.875, 0.1964], ["Si", 0.375, 0.625, 0.1964], ["Si", 0.625, 0.375, 0.1964], ["Si", 0.875, 0.125, 0.1964], ["Si", 0.625, 0.875, 0.1964], ["Si", 0.875, 0.625, 0.1964], ["Si", 0.0, 0.25, 0.1571], ["Si", 0.25, 0.0, 0.1571], ["Si", 0.0, 0.75, 0.1571], ["Si", 0.25, 0.5, 0.1571], ["Si", 0.5, 0.25, 0.1571], ["Si", 0.75, 0.0, 0.1571], ["Si", 0.5, 0.75, 0.1571], ["Si", 0.75, 0.5, 0.1571], ["Si", 0.125, 0.125, 0.1179], ["Si", 0.375, 0.375, 0.1179], ["Si", 0.125, 0.625, 0.1179], ["Si", 0.375, 0.875, 0.1179], ["Si", 0.625, 0.125, 0.1179], ["Si", 0.875, 0.375, 0.1179], ["Si", 0.625, 0.625, 0.1179], ["Si", 0.875, 0.875, 0.1179], ["Si", 0.0017, 0.9995, 0.0781], ["Si", 0.2473, 0.2515, 0.0774], ["Si", 0.9995, 0.5025, 0.0758], ["Si", 0.2513, 0.7474, 0.0786], ["Si", 0.5006, 0.0006, 0.0778], ["Si", 0.748, 0.2515, 0.0792], ["Si", 0.5034, 0.4995, 0.0789], ["Si", 0.75, 0.7505, 0.0759], ["Si", 0.1277, 0.378, 0.0354], ["Si", 0.3778, 0.1293, 0.0389], ["Si", 0.1277, 0.8706, 0.0386], ["Si", 0.378, 0.6218, 0.0397], ["Si", 0.6266, 0.3759, 0.0389], ["Si", 0.8742, 0.1293, 0.0407], ["Si", 0.6277, 0.8835, 0.036], ["Si", 0.8751, 0.6274, 0.034], ["Si", 0.9757, 0.2698, 0.0003], ["Si", 0.2686, 0.9853, 0.002], ["Si", 0.9834, 0.7765, 0.9945], ["Si", 0.2827, 0.4765, 0.9982], ["Si", 0.4885, 0.2658, 0.999], ["Si", 0.7779, 0.9945, 0.9963], ["Si", 0.4815, 0.7692, 0.0006], ["Si", 0.7587, 0.4842, 0.9956], ["Pr", 0.6272, 0.565, 0.6441], ["Pr", 0.6208, 0.1577, 0.8367], ["O", 0.7127, 0.7989, 0.7573], ["N", 0.743, 0.3884, 0.614], ["N", 0.4023, 0.4053, 0.4163], ["O", 0.6484, 0.8307, 0.8821], ["Pr", 0.7796, 0.3091, 0.7458], ["O", 0.3763, 0.8795, 0.9876], ["N", 0.4554, 0.0694, 0.8851], ["O", 0.8784, 0.8832, 0.9985], ["O", 0.8935, 0.6163, 0.5048], ["N", 0.1496, 0.1239, 0.8765], ["Pr", 0.2316, 0.7571, 0.9419], ["Pr", 0.244, 0.9474, 0.462], ["Pr", 0.319, 0.2007, 0.9168], ["N", 0.2554, 0.9047, 0.8019], ["O", 0.2152, 0.0191, 0.959], ["O", 0.5125, 0.7272, 0.9559], ["Pr", 0.2138, 0.2585, 0.5178], ["Pr", 0.5623, 0.9599, 0.9303], ["O", 0.9511, 0.933, 0.8615], ["Pr", 0.2747, 0.1362, 0.6406], ["N", 0.6048, 0.5916, 0.4154], ["Pr", 0.4647, 0.8666, 0.6635], ["O", 0.9983, 0.8909, 0.699], ["O", 0.2744, 0.8132, 0.6862], ["Pr", 0.6085, 0.6063, 0.7505], ["Pr", 0.66, 0.2233, 0.6499], ["Pr", 0.2676, 0.4469, 0.6069], ["N", 0.4626, 0.9924, 0.443], ["Pr", 0.951, 0.1522, 0.8324], ["O", 0.2603, 0.557, 0.9585], ["Pr", 0.4229, 0.7265, 0.5751], ["O", 0.3769, 0.9406, 0.6052], ["O", 0.5218, 0.1955, 0.5996], ["O", 0.5022, 0.6636, 0.693], ["O", 0.2821, 0.751, 0.8796], ["O", 0.4582, 0.7401, 0.5086], ["O", 0.6229, 0.1231, 0.4033], ["Pr", 0.9435, 0.4776, 0.6557], ["O", 0.2638, 0.1793, 0.7669], ["N", 0.7798, 0.0611, 0.8006], ["N", 0.2772, 0.3801, 0.6716], ["N", 0.4439, 0.0458, 0.7022], ["Pr", 0.1036, 0.9708, 0.5573], ["O", 0.7497, 0.1219, 0.7056], ["N", 0.0086, 0.1442, 0.5282], ["O", 0.1174, 0.7971, 0.5038], ["N", 0.8032, 0.5269, 0.7607], ["O", 0.5147, 0.6386, 0.811], ["Pr", 0.1139, 0.8103, 0.8386], ["Pr", 0.9109, 0.7157, 0.7271], ["O", 0.0324, 0.4515, 0.5927], ["Pr", 0.7617, 0.2526, 0.9375], ["O", 0.2299, 0.4841, 0.5167], ["N", 0.5598, 0.3061, 0.7886], ["Pr", 0.4378, 0.2845, 0.7292], ["Pr", 0.9202, 0.5223, 0.8125], ["Pr", 0.7932, 0.6996, 0.9205], ["O", 0.802, 0.2269, 0.8745], ["O", 0.9758, 0.7241, 0.7952], ["Pr", 0.6003, 0.8531, 0.4753], ["Pr", 0.0177, 0.022, 0.923], ["O", 0.9416, 0.5033, 0.4322], ["Pr", 0.7906, 0.8432, 0.8252], ["O", 0.7659, 0.763, 0.4374], ["Pr", 0.2461, 0.9782, 0.7327], ["N", 0.3176, 0.4548, 0.7584], ["Pr", 0.4707, 0.0547, 0.5545], ["Pr", 0.4229, 0.4473, 0.8177], ["O", 0.9654, 0.8034, 0.5814], ["Pr", 0.059, 0.628, 0.5496], ["Pr", 0.105, 0.8083, 0.6441], ["O", 0.9394, 0.3082, 0.6958], ["O", 0.1117, 0.6328, 0.4034], ["Pr", 0.3783, 0.5668, 0.4774], ["N", 0.4744, 0.5277, 0.5923], ["O", 0.8431, 0.6441, 0.8631], ["O", 0.2784, 0.0303, 0.5203], ["O", 0.1478, 0.136, 0.6985], ["N", 0.0003, 0.9718, 0.4411], ["N", 0.7017, 0.5058, 0.9502], ["N", 0.7632, 0.0332, 0.9492], ["Pr", 0.9537, 0.0838, 0.6745], ["O", 0.247, 0.2474, 0.5824], ["O", 0.6092, 0.7876, 0.6108], ["Pr", 0.845, 0.1182, 0.4891], ["O", 0.5169, 0.9905, 0.8048], ["O", 0.271, 0.2227, 0.4438], ["O", 0.22, 0.6735, 0.597], ["O", 0.0714, 0.5959, 0.6979], ["O", 0.2902, 0.7472, 0.4344], ["O", 0.754, 0.2751, 0.4376], ["Pr", 0.7742, 0.9043, 0.5853], ["Pr", 0.4816, 0.5058, 0.9342], ["N", 0.0151, 0.7684, 0.9462], ["N", 0.3849, 0.3696, 0.9808], ["Pr", 0.6395, 0.9967, 0.7477], ["O", 0.8681, 0.3746, 0.9896], ["O", 0.817, 0.639, 0.6697], ["N", 0.6894, 0.9794, 0.5238], ["O", 0.415, 0.3805, 0.8856], ["O", 0.5549, 0.4452, 0.4903], ["O", 0.9891, 0.2092, 0.9575], ["Pr", 0.5071, 0.2476, 0.4584], ["Pr", 0.4501, 0.82, 0.8384], ["O", 0.4405, 0.2337, 0.5188], ["Pr", 0.5778, 0.3692, 0.5593], ["Pr", 0.2898, 0.579, 0.704], ["Pr", 0.3065, 0.0939, 0.8255], ["O", 0.8141, 0.0979, 0.6159], ["O", 0.5497, 0.2027, 0.9603], ["Pr", 0.7664, 0.4733, 0.4733], ["Pr", 0.9009, 0.2786, 0.5767], ["Pr", 0.9781, 0.7333, 0.457], ["N", 0.1016, 0.0136, 0.6245], ["Pr", 0.1313, 0.3172, 0.7343], ["O", 0.778, 0.3108, 0.5212], ["O", 0.9715, 0.3167, 0.788], ["O", 0.6167, 0.3842, 0.6994]]}, "definitions": "The barrier for holes is the channel's valence edge less the insulator's, and that for electrons is the insulator's conduction edge less the channel's. By our own rule, the glass's valence edge passes over one filled level for every 20 anions, which in oxides usually puts it 0.2 to 0.7 eV under the highest, and with nitrogen can put it further. Its conduction edge passes over up to as many empty levels that are spread over fewer than ten atoms.", "run_times": ["r²SCAN and HSE06 on the channel's crystal in our DFT code (8 atoms): 26 s on 16 vCPUs (Intel Xeon).", "melt, quench and vibrations of the glass with PET-MAD, 6 runs (92 atoms): 752 to 1,828 s each on 4 vCPUs (AMD EPYC, Intel Xeon).", "r²SCAN relaxation of the glass in our DFT code, 6 runs (92 atoms): 438 to 1,367 s each on 16 vCPUs (AMD EPYC, Intel Xeon).", "levels of the glass in our DFT code, once with HSE06 and twice with dielectric-dependent PBE0, 6 runs (92 atoms): 256 to 872 s each on 16 vCPUs (AMD EPYC, Intel Xeon).", "melt and quench of the insulator on the channel with PET-MAD, 10 runs (208 atoms): 530 to 1,343 s each on 16 vCPUs (AMD EPYC, Intel Xeon).", "r²SCAN relaxation of the stack in our DFT code, 10 runs (208 atoms): 172 to 524 s each on 16 vCPUs (AMD EPYC, Intel Xeon)."]}